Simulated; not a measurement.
{"formula": "Ca3Ce2NpN6", "space_group": "C2/m", "property": "effective masses", "method": {"name": "r²SCAN without spin–orbit coupling or phonons, as the bare bands' conductivity masses, averaged over each edge's carriers at 300 K", "program": "The DFT code and BoltzTraP2 26.3.1"}, "notes": ["A carrier's mass is the harmonic mean over directions.", "The distance to the next band is the least at one k-point, among the states within 0.1 eV of the edge.", "A density-of-states mass is that of one band with both spins which would hold as many carriers.", "The moments are held in their order, which a real crystal may have lost at 300 K. Another order, even of nearly the same energy, can halve or double a heavy mass.", "In reality an actinide's 5f bands are much changed by spin–orbit coupling and by correlation, which are left out, so the figures for any edge that is made of them are only a rough guide.", "Coordinates of k are in the reciprocal axes of the conventional cell.", "The remaining notes are on the crystal's structure and ground state.", "A partly filled 5f shell has several states in r²SCAN, and a calculation can end in one that is up to 0.1 eV per atom above the lowest, with another gap and another ranking of the magnetic orders.", "The ground state's moments on neptunium are the spins alone, without the orbital moments that spin–orbit coupling brings. The real moments on neptunium, and their order, may be quite different, or they may vanish.", "r²SCAN puts the filled 5f levels of neptunium too high and the empty ones too low, so the real gap may be much wider than r²SCAN's.", "r²SCAN can choose the wrong magnetic order, or give one to a crystal that really has none."], "caution": "Some of these results are doubtful; see the notes after them.", "values": {"electron_mass_mₑ": 10, "electron_masses_by_direction_mₑ": {"at 2° from the normal to the ab plane": 4.6, "at 2° from a": 19, "along b": 32}, "electron_density_of_states_mass_mₑ": 8.7, "effective_density_of_conduction_states_at_300_K_per_cm3": 6.4e+20, "conduction_bottom_at": "zone-boundary point k = (0, 0, 0.5)", "distance_to_the_next_conduction_band_of_its_spin_eV": 0.0, "distance_to_the_conduction_bottom_of_the_other_spin_eV": 0.08, "hole_mass_mₑ": 7.3, "hole_masses_by_direction_mₑ": {"along a": 5.1, "along b": 5.5, "normal to the ab plane": 32}, "hole_density_of_states_mass_mₑ": 7.6, "effective_density_of_valence_states_at_300_K_per_cm3": 5.2e+20, "valence_top_at": "near k = (0.67, 0, −0.54)", "distance_to_the_next_valence_band_of_its_spin_eV": 0.01, "distance_to_the_valence_top_of_the_other_spin_eV": 1.14}, "structure": {"cell": {"a": 6.155, "b": 10.661, "c": 6.053, "beta": 109.81}, "sites": [["Ca", "2a", 0, 0, 0], ["Ca", "4g", 0, 0.3334, 0], ["Ce", "4h", 0, 0.1667, 0.5], ["Np", "2d", 0, 0.5, 0.5], ["N", "4i", 0.2455, 0, 0.7202], ["N", "8j", 0.2378, 0.336, 0.7212]], "relaxed_in": "r²SCAN", "starting_structure": "a calculated one from the Alexandria database"}, "ground_state": {"method": "r²SCAN", "program": "dft", "energy_above_hull_meV_per_atom": 0, "magnetic_order": "ferromagnetic", "kind_of_order_is_decided_in_this_method": false}, "notes_on_the_results": {"notes": ["HSE06 puts the conduction bottom at zone-boundary point k = (0.5, 0.5, −0.5), so the electrons' masses may differ from these.", "HSE06 puts the valence top at zone-boundary point k = (0.5, 0.5, −0.5), so the holes' masses may differ from these.", "The gap of these bands, 0.52 eV, is well under HSE06's, 1.59, so their edges may be other states than the real ones, or have other shapes.", "The conduction band may be cerium's 4f, which r²SCAN misplaces.", "The remaining notes are on the crystal's structure and ground state.", "The magnetic order is undecided, since the lowest states are too close to rank with confidence."], "on_the_method": {"known_error": "We have no test on magnets or on bands as narrow as its electrons' and holes', whose masses depend strongly on the functional, and whose real carriers often hop as small polarons."}}, "run_times": {"this_property": ["r²SCAN single point with band energies, 9 runs (12 atoms, 240 k-points, spin-polarised): from 66 s (bands at 94 k-points) to 6.9 min (bands at 320 k-points) on 16 vCPUs, summing to 30 min.", "BoltzTraP2, band interpolation and Boltzmann transport (12 atoms, 20 bands, 371 irreducible k-points): 16 s on 4 vCPUs (AMD EPYC).", "Together these used 7.9 vCPU-hours."]}}